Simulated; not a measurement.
{"formula": "Ti2Zn3", "space_group": "I4/mmm", "property": "Bader charges", "method": {"name": "r²SCAN, with Bader's analysis of the density", "program": "our DFT code", "known_error": "In our tests on over 100 crystals, our DFT code's and VASP's mean charges of an element differed by 0.01 e in the median, and by about 0.3 e at most, in perchlorates, where our DFT code's match a calculation with all the electrons."}, "notes": ["Sites are numbered by element in the order of the structure's list, and are given only where an element's atoms differ by 0.05 e or more.", "A Bader charge is not an oxidation state: in a salt it's usually smaller, and in an alloy it also counts how the atoms share the space.", "Our own script averages the atoms' charges, and gives any maximum of the density on a bond between two like atoms of a non-metal or metalloid to those atoms.", "Electrons between the atoms, as in an electride, count as an atom's unless the density has a maximum there.", "The remaining notes are on the crystal's structure and ground state.", "r²SCAN can give a metal moments that are too large, or that the real one lacks, and can choose the wrong order."], "structure": {"cell": {"a": 2.821, "c": 18.893}, "sites": [["Ti", "4e", 0, 0, 0.3977], ["Zn", "2a", 0, 0, 0], ["Zn", "4e", 0, 0, 0.2045]], "relaxed_in": "r²SCAN", "starting_structure": "a calculated one from the Alexandria database"}, "values": {"mean_charges_e": {"Ti": 1.01, "Zn": -0.68}, "charges_of_unlike_sites_e": {"Zn1": -1.02, "Zn2": -0.51}, "mean_basin_volumes_Å3": {"Ti": 12.2, "Zn": 17.0}}, "ground_state": {"method": "r²SCAN", "program": "our DFT code", "energy_above_hull_meV_per_atom": 34, "magnetic_order": "antiferromagnetic"}, "run_times": {"this_property": ["Our DFT code, r²SCAN single point with Bader charges (10 atoms, 800 k-points, spin-polarised): 37 s on 16 vCPUs (AMD EPYC)."]}}